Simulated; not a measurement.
{"formula": "LiNbO3", "space_group": "R3c", "property": "core-level binding energy in X-ray photoemission", "of": {"line": "Nb 3d5/2"}, "method": {"name": "HSE06 without the valence electrons' spin–orbit coupling, with a core electron taken out of one atom in a supercell of 80 atoms, and the valence electrons relaxed (ΔSCF)", "program": "dft", "known_error": "In our tests without moments, this calculation in HSE06 put 15 measured lines of elements past Ti too low by 0.4 to 2.8 eV, so only differences between one element's crystals should be set against measurements."}, "notes": ["The hole leaves the supercell charged. The DFT code adds 0.45 eV for its periodic images, with the electrons' permittivity of 4.7 to 5.0 that it gives in r²SCAN.", "Counted from the valence band's top, an energy tells as much of that top as of the atom's charge, and a spectrum that is counted from the Fermi level would lie higher.", "The energies are the calculation's own, with no measured line to set their scale. In the supercell, the DFT code's search for a lower state of the electrons was off. Satellites, vibrations and surfaces are left out.", "The remaining notes are on the crystal's structure and ground state.", "In a wide-gap oxide of Ti, V, Nb, Ta, Mo or W, the gap in r²SCAN is typically 0 to 15% below the measured edge of absorption, by our tests."], "structure": {"cell": {"a": 5.137, "c": 13.885}, "sites": [["Li", "6a", 0, 0, 0], ["Nb", "6a", 0, 0, 0.2178], ["O", "18b", 0.0448, 0.3436, 0.2808]], "relaxed_in": "r²SCAN", "starting_structure": "a measured one from the Crystallography Open Database"}, "values": {"binding_energy_from_the_valence_band_top_eV": 202.68, "counted_from": "the valence band's top"}, "ground_state": {"method": "r²SCAN", "program": "dft", "energy_above_hull_meV_per_atom": 0, "magnetic_order": "none"}, "notes_on_the_results": {"notes": ["The same calculation in plain r²SCAN gives 204.44 eV. Part of that difference is the core's own, and alike in all of the element's crystals."]}, "run_times": {"this_property": ["HSE06 single point (10 atoms, 72 k-points): 13 s on 16 vCPUs (AMD EPYC).", "r²SCAN DFPT permittivity and Born charges with their ground state (10 atoms, 108 k-points, 108-point k-mesh for the density and further k-points of its own for the field's response): 10 s on 4 vCPUs (AMD EPYC).", "pydefect, image-charge correction: 3 s on 4 vCPUs (Intel Xeon).", "HSE06 ΔSCF core-level binding energy from a ground state and a spin-polarised core-hole run (80 atoms, 9 k-points): 23 min on 16 vCPUs (AMD EPYC).", "r²SCAN single point (10 atoms, 72 k-points): 4 s on 4 vCPUs (AMD EPYC).", "r²SCAN ΔSCF core-level binding energy from a ground state and a spin-polarised core-hole run (80 atoms, 9 k-points): 62 s on 16 vCPUs (AMD EPYC).", "Together these used 6.4 vCPU-hours."]}}